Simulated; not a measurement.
{"formula": "AmTa2O7", "space_group": "C2/m", "property": "effective masses", "method": {"name": "r²SCAN without spin–orbit coupling or phonons, as the bare bands' conductivity masses, averaged over each edge's carriers at 300 K", "program": "The DFT code and BoltzTraP2 26.3.1"}, "notes": ["A carrier's mass is the harmonic mean over directions.", "The distance to the next band is the least at one k-point, among the states within 0.1 eV of the edge.", "A density-of-states mass is that of one band with both spins which would hold as many carriers.", "The moments are held in their order, which a real crystal may have lost at 300 K. Another order, even of nearly the same energy, can halve or double a heavy mass.", "Values are capped at 50 mₑ. A heavier mass is only rough, and the interpolation's noise can make it far too light.", "In reality an actinide's 5f bands are much changed by spin–orbit coupling and by correlation, which are left out, so the figures for any edge that is made of them are only a rough guide.", "Coordinates of k are in the reciprocal axes of the conventional cell.", "The remaining notes are on the crystal's structure and ground state.", "Nearly all the compounds of Am from which the hull is built are copies of like elements' compounds, so a missing competing phase is likelier than usual.", "A partly filled 5f shell has several states in r²SCAN, and a calculation can end in one that is up to 0.1 eV per atom above the lowest, with another gap and another ranking of the magnetic orders. In our tests against measurement, r²SCAN bound trivalent americium too weakly, by about 0.8 eV for each Am atom, and tetravalent by 0.4. So it can make americium divalent where it really isn't.", "r²SCAN puts the filled 5f levels of americium too high and the empty ones too low, so the real gap may be much wider than r²SCAN's, as it was by 1.5 to 2 eV in our tests of three dioxides.", "r²SCAN can choose the wrong magnetic order, or give one to a crystal that really has none."], "caution": "Some of these results are doubtful; see the notes after them.", "structure": {"cell": {"a": 15.692, "b": 3.809, "c": 8.177, "beta": 96.82}, "sites": [["Am", "4i", 0.1935, 0, 0.1711], ["Ta", "4i", 0.3927, 0, 0.524], ["Ta", "4i", 0.4286, 0, 0.1286], ["O", "4i", 0.0918, 0, 0.8911], ["O", "4i", 0.1077, 0, 0.4233], ["O", "4i", 0.3005, 0, 0.6671], ["O", "4i", 0.3035, 0, 0.9888], ["O", "4i", 0.3331, 0, 0.3068], ["O", "4i", 0.4446, 0, 0.8869], ["O", "4i", 0.4851, 0, 0.3599]], "relaxed_in": "r²SCAN", "starting_structure": "a guess, made by putting other elements into another crystal's structure, with its cell estimated from like compounds, by learned potentials and a fit to DFT's volumes"}, "values": {"electron_mass_mₑ": 6.4, "electron_masses_by_direction_mₑ": {"along b": 2.4, "along a": 26, "normal to the ab plane": "over 50"}, "electron_density_of_states_mass_mₑ": 7.4, "effective_density_of_conduction_states_at_300_K_per_cm3": 5e+20, "conduction_bottom_at": "near k = (1, 0.47, 0)", "distance_to_the_next_conduction_band_of_its_spin_eV": 0.01, "distance_to_the_conduction_bottom_of_the_other_spin_eV": 2.17, "hole_mass_mₑ": 9.4, "hole_masses_by_direction_mₑ": {"along b": 8.0, "at 14° from c": 9.8, "at 14° from the normal to the bc plane": 11}, "hole_density_of_states_mass_mₑ": 4.9, "effective_density_of_valence_states_at_300_K_per_cm3": 2.7e+20, "valence_top_at": "zone-boundary point k = (0, 0, 0.5)", "distance_to_the_next_valence_band_of_its_spin_eV": 0.08, "distance_to_the_valence_top_of_the_other_spin_eV": 0.52}, "ground_state": {"method": "r²SCAN", "program": "dft", "energy_above_hull_meV_per_atom": 22, "magnetic_order": "ferromagnetic", "kind_of_order_is_decided_in_this_method": false}, "notes_on_the_results": {"notes": ["Electrons, whose edge lies at a point near k = (1, 0.47, 0): 2.35 mₑ along b, 25.5 along a and 200 normal to the ab plane, with a harmonic mean of 6.40. Their density-of-states mass, that of one band with both spins which would hold as many carriers as all their valleys do, is 7.39 mₑ. At the edge's own wavevector, the next band of its spin lies 0.06 eV higher. Among the states within 0.1 eV of the edge, that vertical distance falls to about 0.01 eV. The other spin's edge lies about 2.17 eV higher.", "The gap of these bands, 0.30 eV, is well under HSE06's, 1.71, so their edges may be other states than the real ones, or have other shapes.", "The remaining notes are on the crystal's structure and ground state.", "The ground state's moments on americium are the spins alone, without the orbital moments that spin–orbit coupling brings. The real moments on americium, and their order, may be quite different, or they may vanish.", "The magnetic order is undecided, since the lowest states are too close to rank with confidence."], "on_the_method": {"known_error": "We have no test on magnets or on bands as narrow as its electrons' and holes', whose masses depend strongly on the functional, and whose real carriers often hop as small polarons."}}, "run_times": {"this_property": ["r²SCAN single point with band energies, 4 runs (20 atoms, 160 k-points, spin-polarised): from 62 s (bands at 69 k-points) to 3.1 min (bands at 320 k-points) on 16 vCPUs (Intel Xeon), summing to 8.8 min.", "BoltzTraP2, band interpolation and Boltzmann transport (20 atoms, 6 bands, 325 irreducible k-points): 3 s on 4 vCPUs (AMD EPYC).", "Together these used 2.4 vCPU-hours."]}}